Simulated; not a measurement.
{"formula": "InIrSe3", "space_group": "R-3", "property": "Mössbauer parameters", "of": {"nucleus": "193Ir"}, "method": {"name": "r²SCAN+rVV10", "program": "dft", "known_error": "These runs use's own PAW data, which differ from the ground state's."}, "notes": ["Spin–orbit coupling is left out, which can move the gradients at and beside In and Ir. In our tests it moved some heavy elements' by next to nothing, and Bi's in Bi₂Se₃ by over half."], "caution": "The crystal's structure or ground state is in some doubt; see the notes after the results.", "structure": {"cell": {"a": 6.573, "c": 19.561}, "sites": [["In", "3a", 0, 0, 0], ["In", "3b", 0, 0, 0.5], ["Ir", "6c", 0, 0, 0.1743], ["Se", "18f", 0.0161, 0.3159, 0.9021]], "relaxed_in": "r²SCAN+rVV10", "starting_structure": "a calculated one from the Alexandria database"}, "values": {"sites": {"Ir": {"isomer_shift_mm_per_s": -0.97, "quadrupole_splitting_mm_per_s": 1.32, "Vzz_1e21_V_per_m2": 8.57, "asymmetry": 0, "Vzz_axis": "along c"}}}, "ground_state": {"method": "r²SCAN+rVV10", "program": "dft", "energy_above_hull_meV_per_atom": 63, "magnetic_order": "none"}, "notes_on_the_results": {"notes": ["The parameters are for atoms at rest. Velocities are for the γ ray of 73 keV. The splitting has the sign of eQVzz, for the ground level's tabulated quadrupole moment Q of +751 mb (Stone, IAEA, INDC(NDS)-0833, 2021).", "By Löwdin's projections in the DFT code, Ir's d orbitals hold 7.93 electrons, and dxy + dx²−y² − (dxz + dyz)/2 − dz² is +0.02, with z along the axis of Vzz. These counts move charge from anions to cations, so they compare only between sites with like neighbours, and to about 0.03 electron. A positive imbalance makes Vzz more positive, but uneven p orbitals, which aren't counted, often outweigh it.", "The isomer shift is against Ir metal, from the density at the nucleus by a straight line that is fitted to the measured shifts of 7 sites. So few sites make the known error itself unsure, and five of them are complex ions, which we calculated in salts of our own choice.", "The remaining notes are on the crystal's structure and ground state.", "In r²SCAN+rVV10, a gap as narrow as this crystal's is often half the real one, or less."]}, "run_times": {"this_property": ["r²SCAN+rVV10 single point with electric field gradients (10 atoms, 196 k-points): 18 s on 4 vCPUs (Intel Xeon).", "r²SCAN+rVV10 single point (10 atoms, 196 k-points): 35 s on 4 vCPUs (AMD EPYC).", "Together these used 3.5 vCPU-minutes."]}}